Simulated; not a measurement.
{"formula": "CaGaNpCl6", "space_group": "P-31c", "property": "band gap", "method": {"name": "HSE06, without phonons or spin–orbit coupling", "program": "dft", "known_error": "We have no test on such magnets, and in our tests on four magnetic dioxides of actinides HSE06 missed the measured gap by 0.3 eV on average."}, "notes": ["HSE06's band edges were sought on its k-mesh, at points where the ground state's bands lie at or near their edges, and where its own levels pointed to a narrower gap. So a place that symmetry doesn't fix is usually taken from those bands, and is only rough.", "Spin–orbit coupling, which is left out, splits a partly filled f shell, and may change this gap markedly.", "Coordinates of k are in the reciprocal axes of the conventional cell.", "The remaining notes are on the crystal's structure and ground state.", "A partly filled 5f shell has several states in r²SCAN, and a calculation can end in one that is up to 0.1 eV per atom above the lowest, with another gap and another ranking of the magnetic orders.", "The ground state's moments on neptunium are the spins alone, without the orbital moments that spin–orbit coupling brings. The real moments on neptunium, and their order, may be quite different, or they may vanish.", "r²SCAN puts the filled 5f levels of neptunium too high and the empty ones too low, so the real gap may be much wider than r²SCAN's, as it was by 1.5 to 2 eV in our tests of three dioxides.", "r²SCAN+rVV10 can choose the wrong magnetic order, or give one to a crystal that really has none."], "caution": "The crystal's structure or ground state is in some doubt; see the notes after the results.", "values": {"band_gap_eV": 3.85, "gap_type": "direct", "valence_top_at": "near k = (0.22, 0, 0)", "conduction_bottom_at": "near k = (0.22, 0, 0)", "least_direct_gap_eV": 3.85, "band_gap_with_spin_orbit_eV": null}, "structure": {"cell": {"a": 7.163, "c": 12.128}, "sites": [["Ca", "2c", "1/3", "2/3", 0.25], ["Ga", "2b", 0, 0, 0], ["Np", "2d", "2/3", "1/3", 0.25], ["Cl", "12i", -0.0028, 0.3554, 0.6286]], "relaxed_in": "r²SCAN+rVV10", "starting_structure": "a calculated one from the Alexandria database"}, "ground_state": {"method": "r²SCAN+rVV10", "program": "dft", "energy_above_hull_meV_per_atom": 122, "band_gap_eV": 1.97, "band_gap_with_spin_orbit_eV": 1.77, "magnetic_order": "ferromagnetic", "kind_of_order_is_decided_in_this_method": false}, "notes_on_the_results": {"notes": ["Both edges belong to the majority spin.", "The conduction bands are as low at M, to within 0.01 eV.", "HSE06 with spin–orbit coupling isn't set up here for magnets. The change that the coupling makes in r²SCAN+rVV10 would leave a gap of 3.65 eV, but what it does to this partly filled shell there needn't hold in HSE06.", "The remaining notes are on the crystal's structure and ground state.", "The magnetic order is undecided, since the lowest states are too close to rank with confidence. The spins lie 7.2 Å or more apart and hardly couple, so they would be paramagnetic at all but the lowest temperatures."]}, "run_times": {"this_property": ["HSE06 single point with band energies (18 atoms, 18 k-points, bands at 5 k-points, spin-polarised): 9.7 min on 16 vCPUs (Intel Xeon).", "HSE06 single point with band energies (18 atoms, 18 k-points, bands at 5 k-points, spin-polarised): 4.2 min on 32 vCPUs (Intel Xeon).", "PBEsol+U single point, 2 runs (18 atoms, 2×2×2 k-mesh, spin-polarised): 21 to 50 s each on 4 vCPUs (Intel Xeon).", "PBEsol+U search for the lowest filling of the orbitals (18 atoms, 2×2×2 k-mesh, spin-polarised, light settings): 59 s on 4 vCPUs (Intel Xeon).", "Together these used 5.0 vCPU-hours."]}}